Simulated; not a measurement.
{"formula": "La2IrPdC", "space_group": "P4/mmm", "property": "optical response and colour of a metal", "method": {"name": "r²SCAN", "program": "dft", "known_error": "In our tests on 21 metals, its reflectance near 633 nm missed the measured one by 4 percentage points in the median, but by 19 to 28 in copper, TiN and AuAl₂, and in an earlier test by 38 in VN."}, "notes": ["The spectrum is that of independent particles, without local fields or spin–orbit coupling. The free electrons' damping isn't calculated, but taken as 0.1 eV. The transitions between bands are smeared by 0.1 eV, and their lifetimes, which would smooth peaks and dips, are left out.", "A reflectance is a flat surface's at normal incidence, and the colour is that of its mirror reflection in daylight. They and ε are means over polarisations. The film is free-standing and has that mean ε, and the sunlight is AM1.5G. The sphere is far smaller than the wavelength, and a value for a range is a mean over photon energy.", "r²SCAN misplaces the f levels of La, so the transitions from or to them are unreliable.", "The lowest plasmon is taken as the first energy at which ε₁ rises through zero with an ε₂ under 2, or under 5 if that zero is sharp. The strongest peak of energy loss can lie far higher. Over 8 eV ε₁ often grazes zero, so the plasmon can be many eV wide, and another zero could have counted. Its energy hasn't been tested against measurement."], "structure": {"cell": {"a": 5.336, "c": 3.834}, "sites": [["La", "2e", 0, 0.5, 0.5], ["Ir", "1a", 0, 0, 0], ["Pd", "1c", 0.5, 0.5, 0], ["C", "1b", 0, 0, 0.5]], "relaxed_in": "r²SCAN", "starting_structure": "a calculated one from the Alexandria database"}, "values": {"unscreened_plasma_energy_of_free_electrons_eV": 4.45, "least_unscreened_plasma_energy_over_polarisations_eV": 3.55, "polarisation_of_plasmon_and_onset": "along c", "lowest_plasmon_eV": 8.39, "interband_onset_eV": null, "reflectance_percent": {"450 nm": 50, "550 nm": 51, "633 nm": 54, "650 nm": 55}, "permittivity_at_633_nm": {"ε1": -1.6, "ε2": 18}, "interband_ε2": {"0.5 eV": 8.3, "0.75 eV": 6.1, "1 eV": 15, "1.25 eV": 18, "1.5 eV": 21, "2 eV": 17, "3 eV": 8.8, "5 eV": 8.9}, "plasmonic_quality_−ε1/ε2_at_633_nm": 0.09, "colour_CIELAB": {"L*": 77, "a*": 1, "b*": 2, "C*": 2}, "sunlight_absorbed_by_an_opaque_piece_percent": 49, "daylight_through_a_10_nm_film_percent": 29, "width_of_hyperbolic_range_eV": 0.0, "absorption_of_a_small_sphere_in_water_um2_per_um3": {"400 to 700 nm": 20, "700 to 1350 nm": 5.5}, "mean_interband_ε2_from_800_to_2500_nm": 14}, "ground_state": {"method": "r²SCAN", "program": "dft", "energy_above_hull_meV_per_atom": 31, "magnetic_order": "none"}, "notes_on_the_results": {"notes": ["The free electrons' plasma energy is 4.45 eV (3.6 across c and 5.8 along c). The plasmon is given for light polarised along c, where the crystal conducts best. That polarisation's ε₁ first rises through zero at 1.09 eV, but with an ε₂ of 22 that is too damped to count as a plasmon. The lowest zero that is sharp, or has little loss, is the plasmon at 8.39 eV.", "Up to 8 eV, the mean ε₂ of the transitions between bands has a local peak of 22 at 1.7 eV. For light polarised along c, the ε₂ of the transitions between bands is already over 1 at 0.3 eV, the lowest energy that is looked at, so no onset is given. A clear window, in which it stays under 1 just above the plasmon, is looked for only where the plasmon lies under 5 eV.", "At 633 nm, by axis, ε is 2.6 + 17i across c and −10 + 21i along c. Depending on the polarisation, it reflects 49% across c and 65% along c, a contrast of 16 points.", "The absorption of a small sphere of it in water has no strong, clear peak between 0.5 and 5 eV, but rises to 53 μm² per μm³ by 5 eV. The sphere's plasmon needs ε₁ near −3.5 and a small ε₂.", "From 1.59 eV to 2.56 eV, ε₁ is negative for one polarisation and positive for another, and that is the widest of several such stretches. But to count as hyperbolic it has to be larger in size than ε₂ in both, and no such range is 0.05 eV wide. Within that stretch it comes nearest at 2.20 eV, where ε is 4.2 + 15i across c and −7.5 + 15i along c."]}, "run_times": {"this_property": ["r²SCAN single point with independent-particle optics (5 atoms, 512 k-points, 99 bands, k·p interpolation between the k-points): 55 s on 4 vCPUs (AMD EPYC)."]}}